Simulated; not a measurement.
{"formula": "LiTlInF6", "space_group": "P312", "property": "effective masses", "method": {"name": "r²SCAN without spin–orbit coupling or phonons, as the bare bands' conductivity masses, averaged over each edge's carriers at 300 K", "program": "The DFT code and BoltzTraP2 26.3.1", "known_error": "We have no test on magnets, whose masses depend strongly on the functional."}, "notes": ["A carrier's mass is the harmonic mean over directions.", "The distance to the next band is the least at one k-point, among the states within 0.1 eV of the edge.", "The masses are averaged over magnetic domains.", "Spin–orbit coupling on its heavy atoms can change the masses markedly.", "The moments are held in their order, which a real crystal may have lost at 300 K. Another order, even of nearly the same energy, can halve or double a heavy mass.", "The remaining notes are on the crystal's structure and ground state.", "r²SCAN can choose the wrong magnetic order, or give one to a crystal that really has none."], "caution": "Some of these results are doubtful; see the notes after them.", "structure": {"cell": {"a": 5.379, "c": 5.093}, "sites": [["Li", "1a", 0, 0, 0], ["Tl", "1d", "1/3", "2/3", 0.5], ["In", "1e", "2/3", "1/3", 0], ["F", "6l", 0.3269, 0.0234, 0.2203]], "relaxed_in": "r²SCAN", "starting_structure": "a calculated one from the Alexandria database"}, "values": {"electron_mass_mₑ": 1.9, "electron_masses_by_direction_mₑ": {"in the ab plane": 2.3, "along c": 1.4}, "electron_density_of_states_mass_mₑ": 2.9, "effective_density_of_conduction_states_at_300_K_per_cm3": 1.2e+20, "distance_to_the_next_conduction_band_of_its_spin_eV": 4.02, "hole_mass_mₑ": 1.6, "hole_masses_by_direction_mₑ": {"in the ab plane": 1.6, "along c": 1.8}, "hole_density_of_states_mass_mₑ": 1.9, "effective_density_of_valence_states_at_300_K_per_cm3": 6.5e+19, "distance_to_the_next_valence_band_of_its_spin_eV": "over 3"}, "ground_state": {"method": "r²SCAN", "program": "dft", "energy_above_hull_meV_per_atom": 104, "magnetic_order": "antiferromagnetic"}, "notes_on_the_results": {"notes": ["Holes: 1.60 mₑ in the ab plane and 1.75 along c, with a harmonic mean of 1.65. Their density-of-states mass, with all bands and valleys, is 1.88 mₑ. At the edge's own wavevector, the next band of its spin lies 3.27 eV lower. Among the states within 0.1 eV of the edge, that vertical distance falls to about 3.16 eV.", "The gap of these bands, 0.14 eV, is well under HSE06's, 0.97, so their edges may be other states than the real ones, or have other shapes.", "The magnetic cell is twice as large as the crystal's primitive cell. That folds the bands, so the next band can be the same one, brought from another wavevector.", "The remaining notes are on the crystal's structure and ground state.", "In r²SCAN, a gap as narrow as this crystal's is often half the real one, or less.", "By the formula's charges, its Tl has a partly filled s shell, so in the real crystal those ions may split into two valences, and have no moments. In our tests the lowest forms of BaBiO₃, SrBiO₃ and BiO₂ had two Bi sites and no moments."]}, "run_times": {"this_property": ["r²SCAN single point with band energies, 6 runs (18 atoms, 500 k-points, spin-polarised): from 49 s (bands at 72 k-points) to 2.2 min (bands at 287 k-points) on 16 vCPUs (Intel Xeon), summing to 8.7 min.", "BoltzTraP2, band interpolation and Boltzmann transport (18 atoms, 4 bands, 568 irreducible k-points): 8 s on 4 vCPUs (AMD EPYC).", "Together these used 2.3 vCPU-hours."]}}